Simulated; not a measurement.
{"series": "Responses to fields and strains: Fluorite oxides with 1 Mg on cation sites and 1 anion vacancy, in a cell of 32 formula units, as a (001) film at 0% strain", "what_changes": "the host", "about": "These values are gathered from the members' own records, and the series may have further members that aren't given here. A pair of members is compared in the methods that have both. The methods disagree on it if two put it in opposite orders, each by more than any stated margin, and it's otherwise too close to tell if one is within that margin. Signs are counted likewise. A percentage is null where the mean size is within the margin. Agreement between methods doesn't show that they're right.", "quantities": [{"quantity": "the polar phase's static permittivity normal to the film", "methods_and_checks": ["DFT, for one domain at 0 K, from structures that the learned potential PET-MAD proposed. Each functional has its own relaxations. Against measurements, the static permittivity of stress-free cells in r²SCAN+rVV10 had errors of −31 to +145% (8 values) in HfO2 and its alloys and −11 to +27% (6 values) in ZrO2 and its alloys."], "members": [{"member": "Hf0.5Zr0.5O2", "r²SCAN+rVV10": 24.5, "r²SCAN": 25.3, "PBEsol": 25.4, "LDA": 24.0}, {"member": "HfO2", "r²SCAN+rVV10": 21.6, "r²SCAN": 22.3, "PBEsol": 22.5, "LDA": 21.3}, {"member": "ZrO2", "r²SCAN+rVV10": 27.4, "r²SCAN": 28.2, "PBEsol": 28.2, "LDA": 26.5}], "agreement": {"margin": 0.3, "all methods": {"on_each_member's_sign": {"agree": 3, "disagree": 0}, "on_each_pair's_order": {"agree": 3, "disagree": 0}}, "r²SCAN against r²SCAN+rVV10": {"on_each_member's_sign": {"agree": 3, "disagree": 0}, "on_each_pair's_order": {"agree": 3, "disagree": 0}, "mean_difference": 0.767, "mean_absolute_difference_as_percent_of_the_mean_size": 3.1, "mean_absolute_difference_in_changes_between_members_as_percent_of_their_mean_size": 1.7}, "PBEsol against r²SCAN+rVV10": {"on_each_member's_sign": {"agree": 3, "disagree": 0}, "on_each_pair's_order": {"agree": 3, "disagree": 0}, "mean_difference": 0.867, "mean_absolute_difference_as_percent_of_the_mean_size": 3.5, "mean_absolute_difference_in_changes_between_members_as_percent_of_their_mean_size": 1.7}, "LDA against r²SCAN+rVV10": {"on_each_member's_sign": {"agree": 3, "disagree": 0}, "on_each_pair's_order": {"agree": 3, "disagree": 0}, "mean_difference": -0.567, "mean_absolute_difference_as_percent_of_the_mean_size": 2.3, "mean_absolute_difference_in_changes_between_members_as_percent_of_their_mean_size": 10.3}}}, {"quantity": "the polar phase's e33, in C/m²", "methods_and_checks": ["DFT, for one domain at 0 K, from structures that the learned potential PET-MAD proposed. Each functional has its own relaxations. Signs are for an axis along the polarisation, as counted from the fluorite structure. This quantity wasn't checked against measurements in HfO2 or ZrO2."], "members": [{"member": "Hf0.5Zr0.5O2", "r²SCAN+rVV10": -1.34, "r²SCAN": -1.21, "PBEsol": -1.27, "LDA": -1.44}, {"member": "HfO2", "r²SCAN+rVV10": -1.25, "r²SCAN": -1.15, "PBEsol": -1.2, "LDA": -1.33}, {"member": "ZrO2", "r²SCAN+rVV10": -1.47, "r²SCAN": -1.31, "PBEsol": -1.38, "LDA": -1.61}], "agreement": {"margin": 0.015, "all methods": {"on_each_member's_sign": {"agree": 3, "disagree": 0}, "on_each_pair's_order": {"agree": 3, "disagree": 0}}, "r²SCAN against r²SCAN+rVV10": {"on_each_member's_sign": {"agree": 3, "disagree": 0}, "on_each_pair's_order": {"agree": 3, "disagree": 0}, "mean_difference": 0.13, "mean_absolute_difference_as_percent_of_the_mean_size": 9.6, "mean_absolute_difference_in_changes_between_members_as_percent_of_their_mean_size": 27.3}, "PBEsol against r²SCAN+rVV10": {"on_each_member's_sign": {"agree": 3, "disagree": 0}, "on_each_pair's_order": {"agree": 3, "disagree": 0}, "mean_difference": 0.07, "mean_absolute_difference_as_percent_of_the_mean_size": 5.2, "mean_absolute_difference_in_changes_between_members_as_percent_of_their_mean_size": 18.2}, "LDA against r²SCAN+rVV10": {"on_each_member's_sign": {"agree": 3, "disagree": 0}, "on_each_pair's_order": {"agree": 3, "disagree": 0}, "mean_difference": -0.107, "mean_absolute_difference_as_percent_of_the_mean_size": 7.9, "mean_absolute_difference_in_changes_between_members_as_percent_of_their_mean_size": 27.3}}}, {"quantity": "the polar phase's d33 with its plane clamped, in pm/V", "methods_and_checks": ["DFT, for one domain at 0 K, from structures that the learned potential PET-MAD proposed. Each functional has its own relaxations. Signs are for an axis along the polarisation, as counted from the fluorite structure. This quantity wasn't checked against measurements in HfO2 or ZrO2."], "members": [{"member": "Hf0.5Zr0.5O2", "r²SCAN+rVV10": -3.43, "r²SCAN": -3.11, "PBEsol": -3.4, "LDA": -3.72}, {"member": "HfO2", "r²SCAN+rVV10": -3.1, "r²SCAN": -2.87, "PBEsol": -3.11, "LDA": -3.32}, {"member": "ZrO2", "r²SCAN+rVV10": -3.93, "r²SCAN": -3.5, "PBEsol": -3.83, "LDA": -4.29}], "agreement": {"margin": 0.05, "all methods": {"on_each_member's_sign": {"agree": 3, "disagree": 0}, "on_each_pair's_order": {"agree": 3, "disagree": 0}}, "r²SCAN against r²SCAN+rVV10": {"on_each_member's_sign": {"agree": 3, "disagree": 0}, "on_each_pair's_order": {"agree": 3, "disagree": 0}, "mean_difference": 0.327, "mean_absolute_difference_as_percent_of_the_mean_size": 9.4, "mean_absolute_difference_in_changes_between_members_as_percent_of_their_mean_size": 24.1}, "PBEsol against r²SCAN+rVV10": {"on_each_member's_sign": {"agree": 3, "disagree": 0}, "on_each_pair's_order": {"agree": 3, "disagree": 0}, "mean_difference": 0.04, "mean_absolute_difference_as_percent_of_the_mean_size": 1.3, "mean_absolute_difference_in_changes_between_members_as_percent_of_their_mean_size": 13.3}, "LDA against r²SCAN+rVV10": {"on_each_member's_sign": {"agree": 3, "disagree": 0}, "on_each_pair's_order": {"agree": 3, "disagree": 0}, "mean_difference": -0.29, "mean_absolute_difference_as_percent_of_the_mean_size": 8.3, "mean_absolute_difference_in_changes_between_members_as_percent_of_their_mean_size": 16.9}}}, {"quantity": "the tetragonal phase's static permittivity normal to the film, with its fourfold axis in the film's plane", "methods_and_checks": ["DFT, for one domain at 0 K, from structures that the learned potential PET-MAD proposed. Each functional has its own relaxations. Against measurements, the static permittivity of stress-free cells in r²SCAN+rVV10 had errors of −31 to +145% (8 values) in HfO2 and its alloys and −11 to +27% (6 values) in ZrO2 and its alloys."], "members": [{"member": "Hf0.5Zr0.5O2", "note": "Its own record lists a doubt. In r²SCAN+rVV10 the tetragonal cell would deform if it were wholly free, so its permittivity is only that of a held cell. The other methods weren't tested for that. The tetragonal phase's ions don't respond linearly to fields of ±1 MV/cm in r²SCAN+rVV10, so its linear values may hold only for much smaller ones.", "r²SCAN+rVV10": 96.3, "r²SCAN": 140.5, "PBEsol": 99.3, "LDA": 66.9}, {"member": "HfO2", "note": "In every method the tetragonal cell has distorted with the cell's own period, and only 15 to 48% of the Hf and Zr that could have eight bonds keep them. That can halve its permittivity. The tetragonal phase's atoms moved further after its cell was relaxed, which leaves a stress of 0.4 GPa in r²SCAN+rVV10.", "r²SCAN+rVV10": 46.7, "r²SCAN": 32.8, "PBEsol": 34.2, "LDA": 38.8}, {"member": "ZrO2", "r²SCAN+rVV10": 69.0, "r²SCAN": 83.0, "PBEsol": 77.8, "LDA": 57.2}], "agreement": {"margin": 0.7, "all methods": {"on_each_member's_sign": {"agree": 3, "disagree": 0}, "on_each_pair's_order": {"agree": 3, "disagree": 0}}, "r²SCAN against r²SCAN+rVV10": {"on_each_member's_sign": {"agree": 3, "disagree": 0}, "on_each_pair's_order": {"agree": 3, "disagree": 0}, "mean_difference": 14.8, "mean_absolute_difference_as_percent_of_the_mean_size": 34.0, "mean_absolute_difference_in_changes_between_members_as_percent_of_their_mean_size": 117.1}, "PBEsol against r²SCAN+rVV10": {"on_each_member's_sign": {"agree": 3, "disagree": 0}, "on_each_pair's_order": {"agree": 3, "disagree": 0}, "mean_difference": -0.233, "mean_absolute_difference_as_percent_of_the_mean_size": 11.5, "mean_absolute_difference_in_changes_between_members_as_percent_of_their_mean_size": 42.9}, "LDA against r²SCAN+rVV10": {"on_each_member's_sign": {"agree": 3, "disagree": 0}, "on_each_pair's_order": {"agree": 3, "disagree": 0}, "mean_difference": -16.4, "mean_absolute_difference_as_percent_of_the_mean_size": 23.2, "mean_absolute_difference_in_changes_between_members_as_percent_of_their_mean_size": 43.3}}}, {"quantity": "the monoclinic phase's static permittivity normal to the film, with its long axis (when stress-free) along the film's normal and its twofold axis in the film's plane", "methods_and_checks": ["DFT, for one domain at 0 K, from structures that the learned potential PET-MAD proposed. Each functional has its own relaxations. Against measurements, the static permittivity of stress-free cells in r²SCAN+rVV10 had errors of −31 to +145% (8 values) in HfO2 and its alloys and −11 to +27% (6 values) in ZrO2 and its alloys."], "members": [{"member": "Hf0.5Zr0.5O2", "r²SCAN+rVV10": 15.4, "r²SCAN": 15.8, "PBEsol": 16.1, "LDA": 15.2}, {"member": "HfO2", "r²SCAN+rVV10": 14.5, "r²SCAN": 14.9, "PBEsol": 15.2, "LDA": 14.4}, {"member": "ZrO2", "r²SCAN+rVV10": 16.3, "r²SCAN": 16.7, "PBEsol": 16.9, "LDA": 15.9}], "agreement": {"margin": 0.2, "all methods": {"on_each_member's_sign": {"agree": 3, "disagree": 0}, "on_each_pair's_order": {"agree": 3, "disagree": 0}}, "r²SCAN against r²SCAN+rVV10": {"on_each_member's_sign": {"agree": 3, "disagree": 0}, "on_each_pair's_order": {"agree": 3, "disagree": 0}, "mean_difference": 0.4, "mean_absolute_difference_as_percent_of_the_mean_size": 2.6, "mean_absolute_difference_in_changes_between_members_as_percent_of_their_mean_size": 0.0}, "PBEsol against r²SCAN+rVV10": {"on_each_member's_sign": {"agree": 3, "disagree": 0}, "on_each_pair's_order": {"agree": 3, "disagree": 0}, "mean_difference": 0.667, "mean_absolute_difference_as_percent_of_the_mean_size": 4.3, "mean_absolute_difference_in_changes_between_members_as_percent_of_their_mean_size": 5.6}, "LDA against r²SCAN+rVV10": {"on_each_member's_sign": {"agree": 3, "disagree": 0}, "on_each_pair's_order": {"agree": 3, "disagree": 0}, "mean_difference": -0.233, "mean_absolute_difference_as_percent_of_the_mean_size": 1.5, "mean_absolute_difference_in_changes_between_members_as_percent_of_their_mean_size": 16.7}}}]}